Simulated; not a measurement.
{"formula": "Pb2Cu3B4O11", "space_group": "P2/c", "property": "refractive index and optical absorption", "method": {"name": "r²SCAN by independent particles, moved to HSE06's gap, without excitons, local fields, phonons or spin–orbit coupling", "program": "dft", "known_error": "We have no test on magnets, and in our tests on 54 other crystals with direct gaps over 1.2 eV, it missed the refractive index measured below the gap by 3% on average."}, "notes": ["The onsets share the error of HSE06's gap. In our tests on nine magnetic oxides of copper, HSE06's gap was always wider than the measured one, by 1.4 eV on average.", "The remaining notes are on the crystal's structure and ground state.", "r²SCAN binds monovalent Cu in oxides too weakly against divalent Cu and the metal, by about 0.1 eV for each Cu atom in our test against measurement. So it makes Cu₂O unstable against CuO and Cu, though the real one is stable.", "r²SCAN can choose the wrong magnetic order, or give one to a crystal that really has none."], "caution": "Some of these results are doubtful; see the notes after them.", "structure": {"cell": {"a": 6.807, "b": 4.719, "c": 15.519, "beta": 109}, "sites": [["Pb", "4g", 0.2076, 0.4183, 0.1921], ["Cu", "2a", 0, 0, 0], ["Cu", "4g", 0.2887, 0.4733, 0.4401], ["B", "4g", 0.1401, 0.0151, 0.839], ["B", "4g", 0.4634, 0.0561, 0.5962], ["O", "2e", 0, 0.1087, 0.25], ["O", "4g", 0.0919, 0.1693, 0.4084], ["O", "4g", 0.1019, 0.3076, 0.8476], ["O", "4g", 0.2756, 0.0582, 0.0904], ["O", "4g", 0.356, 0.0506, 0.3404], ["O", "4g", 0.4774, 0.2854, 0.5445]], "relaxed_in": "r²SCAN", "starting_structure": "a measured one from the Crystallography Open Database"}, "values": {"refractive_index_at_long_wavelengths": 1.89, "electronic_permittivity": 3.59, "refractive_index_at_589_nm": 1.93, "refractive_index_at_589_nm_by_polarisation": {"at 11° from c": 1.88, "along b": 1.93, "at 30° from a": 1.99}, "birefringence_at_long_wavelengths": 0.096, "birefringence_at_589_nm": 0.106, "abbe_number": 31, "onset_of_direct_absorption_at_1_per_μm_eV": 3.99, "onset_above_band_gap_eV": 0.07, "onset_of_direct_absorption_at_10_per_μm_eV": 4.17, "direct_absorption_at_589_nm_per_μm": 0, "efficiency_of_an_ideal_solar_cell_0.5_μm_thick_by_direct_absorption_percent": 0.0}, "ground_state": {"method": "r²SCAN", "program": "dft", "energy_above_hull_meV_per_atom": 16, "magnetic_order": "antiferromagnetic"}, "notes_on_the_results": {"notes": ["Every transition is moved up by 2.29 eV, which makes the least direct gap 3.99 eV, as in HSE06. The band gap in HSE06 is 3.92 eV, and without phonons nothing is absorbed between the two.", "The transition across r²SCAN's least direct gap is forbidden or nearly so: its Kane energy 2|p|²/m is under 0.01 eV. The first transition at that point whose mean Kane energy is 1 eV or more lies 2.93 eV higher.", "The polarisations' onsets lie close together: their spread, from where one reaches 1 per μm to where all do, is 0.01 eV.", "Up to 11 eV, the mean ε₂, smoothed by 0.1 eV, has peaks of 1.2 at 4.3 eV, 3.6 at 7.2 eV and 3.7 at 9.4 eV.", "The shift exceeds the gap that it corrects, so the strength of the absorption near the edge is uncertain. Where that absorption is strong, the index is uncertain too, even at long wavelengths. In a magnet one shift for all transitions is crude, and those within an ion's own shell, which colour many such crystals, are missing. Local fields, which are strong in a molecule or a molecular ion, would lower the index most along its bonds, and can halve the birefringence. If p, d or f levels of Pb form a band edge, spin–orbit coupling mixes them, which can brighten a weak or forbidden transition, though not one that parity forbids.", "The remaining notes are on the crystal's structure and ground state.", "Without a U, the gap in r²SCAN of a compound with moments on an open d shell can be several times too narrow."]}, "run_times": {"this_property": ["HSE06 single point with band energies (80 atoms, 4 k-points, bands at 9 k-points, spin-polarised): 2.4 min on 32 vCPUs (AMD EPYC).", "r²SCAN single point with independent-particle optics (80 atoms, 40 k-points, 20-point k-mesh for the optics, 539 bands, k·p interpolation between the k-points, spin-polarised): 3.5 min on 16 vCPUs (AMD EPYC).", "r²SCAN single point with independent-particle optics (80 atoms, 40 k-points, 1 k-point for the optics, 107 empty bands, spin-polarised): 2.5 min on 16 vCPUs (AMD EPYC).", "Together these used 2.9 vCPU-hours."]}}